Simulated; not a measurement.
{"formula": "CrFeRuAl", "space_group": "Imm2", "property": "relaxed structure and formation energy", "method": {"name": "r²SCAN", "program": "dft", "known_error": "On magnetic metals in our tests, it missed measured formation enthalpies by 0.08 eV per atom and volumes by 2% on average. Its competing phases and elements may have used any of our builds. Put on one zero, their energies agreed within 0.13 meV per atom in nine of ten, but about one magnetic run in fifty ended in another state."}, "notes": ["A learned potential took the relaxation's first steps, and DFT finished it. No distortion of lower symmetry was looked for, except any that an order of spins or orbitals brings, so the crystal may be unstable against one.", "The hull is built from a list of measured and predicted phases of these elements, in the same method. Most of those were relaxed by a learned potential and then loosely by DFT, which in a few left the potential's cell as it was.", "In our tests the cohesive energies of 22 transition metals missed by 0.4 eV per atom on average, and a compound carries its elements' errors in proportion.", "The states at the Fermi level are averaged over about 0.1 eV.", "Our list of phases has no other structure of this formula, so none was compared.", "r²SCAN puts the magnetic metals Cr, Fe and Co too low in energy beside many of their compounds, so one that has been made can seem unstable, most of all where that element is among its competing phases. In our tests, the formation energies of CoSb, Co₂P, Zr₂Co, HfCo₂, FeGe, FeSi and Cr₃Si lay about 0.1 to 0.2 eV per atom above measured ones, but those of Pt's alloys with Cr or Fe (CrPt₃, FePt, FePt₃ and Fe₃Pt) lay about as far below.", "r²SCAN can give a metal moments that are too large, or that the real one lacks, and can choose the wrong order."], "values": {"formation_energy_eV_per_atom": -0.133, "energy_above_hull_meV_per_atom": 224, "cohesive_energy_eV_per_atom": 4.64, "band_gap_eV": 0.0, "states_at_fermi_level_per_eV_per_atom": 1.02, "unenhanced_sommerfeld_coefficient_mJ_per_K2_per_mol_of_atoms": 2.41, "density_g_per_cm3": 7.65, "volume_Å3_per_atom": 12.8, "magnetic_order": "antiferromagnetic", "kind_of_order_is_decided_in_this_method": true, "net_moment_μB_per_formula_unit": 0.0, "dimensions_of_bonding": 3, "is_polar": true, "nearest_neighbours_Å": {"Cr–Fe": 2.5, "Cr–Ru": 2.54, "Ru–Al": 2.55}, "neighbours": {"Cr": "4 Fe (2 at 2.50 and 2 at 2.62 Å), 4 Ru (2 at 2.54 and 2 at 2.58 Å) and 4 Al at 2.85 Å", "Fe": "4 Cr (2 at 2.50 and 2 at 2.62 Å), 4 Al at 2.56 Å and 4 Ru at 2.85 Å", "Ru": "4 Cr (2 at 2.54 and 2 at 2.58 Å), 4 Al (2 at 2.55 and 2 at 2.56 Å) and 4 Fe at 2.85 Å", "Al": "4 Ru (2 at 2.55 and 2 at 2.56 Å), 4 Fe at 2.56 Å and 4 Cr at 2.85 Å"}, "shortest_distances_of_other_pairs_Å": {"Cr–Cr": 3.98, "Fe–Fe": 3.98, "Ru–Ru": 3.98, "Al–Al": 3.98}, "lowest_mixture_of_other_formulas": [{"formula": "RuAl", "space_group": "Pm-3m", "share_of_atoms": 0.5, "formation_energy_eV_per_atom": -0.712, "structure_is_from": "the Materials Project"}, {"formula": "Cr", "share_of_atoms": 0.25}, {"formula": "Fe", "share_of_atoms": 0.25}], "energy_above_that_mixture_meV_per_atom": 224}, "structure": {"cell": {"a": 3.977, "b": 4.079, "c": 6.311}, "sites": [["Cr", "2a", 0, 0, 0], ["Fe", "2b", 0, 0.5, 0.2598], ["Ru", "2b", 0, 0.5, 0.7506], ["Al", "2a", 0, 0, 0.5045]], "relaxed_in": "r²SCAN", "before_relaxation": {"source": "a calculated one from the Open Quantum Materials Database", "space_group": "F-43m", "cell": {"a": 5.828}, "sites": [["Cr", "4a", 0, 0, 0], ["Fe", "4c", 0.25, 0.25, 0.25], ["Ru", "4d", 0.75, 0.75, 0.75], ["Al", "4b", 0.5, 0.5, 0.5]]}}, "notes_on_the_results": {"notes": ["The crystal's relaxation began in space group F-43m with 4 atoms in the primitive cell, and didn't keep that symmetry.", "The formation energy is relative to antiferromagnetic bcc Cr, ferromagnetic bcc Fe, hcp Ru and fcc Al."]}, "run_times": {"relaxation_and_ground_state": ["The learned potential PET-OMat, first guess at the structure, which DFT may not use (4 atoms): 8 s on 4 vCPUs (Intel Xeon).", "r²SCAN single point, 19 runs: from 6 s (4 atoms, 9×9×9 k-mesh, spin-polarised, light settings) to 47 s (8 atoms, 864 k-points, spin-polarised) on 4 vCPUs (Intel Xeon), summing to 5.5 min.", "r²SCAN single point, 5 runs (spin-polarised): from 7 s (16 atoms, 256 k-points, light settings) to 52 s (8 atoms, 2,048 k-points) on 16 vCPUs, summing to 97 s.", "r²SCAN relaxation (4 atoms, 9×9×9 k-mesh, spin-polarised, 4 steps): 53 s on 4 vCPUs (Intel Xeon).", "r²SCAN relaxation (4 atoms, 16×16×16 k-mesh, spin-polarised, 8 steps): 2.8 min on 16 vCPUs (Intel Xeon).", "r²SCAN single point, 2 runs (spin-polarised, light settings): 32 s (4 atoms, 1,024 k-points) and 35 s (8 atoms, 512 k-points) on 4 vCPUs (Intel Xeon).", "r²SCAN relaxation, 7 runs (spin-polarised): from 7 s (8 atoms, 392 k-points, 2 steps) to 93 s (16 atoms, 200 k-points, 9 steps) on 16 vCPUs, summing to 3.3 min.", "r²SCAN relaxation, 2 runs (4 atoms, 9×9×9 k-mesh, spin-polarised, 5 steps): 11 to 18 s each on 4 vCPUs (Intel Xeon).", "r²SCAN single point with band energies (8 atoms, 2,048 k-points, bands at 360 k-points, spin-polarised): 47 s on 16 vCPUs (Intel Xeon).", "Together these used 2.8 vCPU-hours."]}}